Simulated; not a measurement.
{"formula": "Sc8InGa2", "space_group": "Immm", "property": "Bader charges", "method": {"name": "r²SCAN, with Bader's analysis of the density", "program": "our DFT code", "known_error": "In our tests on over 100 crystals, our DFT code's and VASP's mean charges of an element differed by 0.01 e in the median, and by about 0.3 e at most, in perchlorates, where our DFT code's match a calculation with all the electrons."}, "notes": ["Sites are numbered by element in the order of the structure's list, and are given only where an element's atoms differ by 0.05 e or more.", "A Bader charge is not an oxidation state: in a salt it's usually smaller, and in an alloy it also counts how the atoms share the space.", "Our own script averages the atoms' charges, and gives any maximum of the density on a bond between two like atoms of a non-metal or metalloid to those atoms.", "Electrons between the atoms, as in an electride, count as an atom's unless the density has a maximum there.", "The remaining notes are on the crystal's structure and ground state.", "r²SCAN can give a metal moments that are too large, or that the real one lacks, and can choose the wrong order."], "values": {"mean_charges_e": {"Sc": 1.01, "In": -2.71, "Ga": -2.69}, "charges_of_unlike_sites_e": {"Sc1": 0.88, "Sc2": 0.87, "Sc3": 1.15}, "mean_basin_volumes_Å3": {"Sc": 16.1, "In": 41.2, "Ga": 36.9}}, "structure": {"cell": {"a": 4.603, "b": 7.57, "c": 13.991}, "sites": [["Sc", "4g", 0, 0.3012, 0], ["Sc", "4i", 0, 0, 0.1506], ["Sc", "8l", 0, 0.2141, 0.342], ["In", "2b", 0, 0.5, 0.5], ["Ga", "4j", 0.5, 0, 0.3062]], "relaxed_in": "r²SCAN", "starting_structure": "a calculated one from the Alexandria database"}, "ground_state": {"method": "r²SCAN", "program": "our DFT code", "energy_above_hull_meV_per_atom": 82, "magnetic_order": "antiferromagnetic"}, "run_times": {"this_property": ["Our DFT code, r²SCAN single point with Bader charges (22 atoms, 216 k-points, spin-polarised): 89 s on 16 vCPUs (AMD EPYC)."]}}